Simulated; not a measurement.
{"material": "amorphous Sb₃₈Ge₂₃S₃₉", "nominal_atomic_percent": {"Ge": 23.0, "S": 39.0, "Sb": 38.0}, "how_its_cells_were_made": "A learned potential (a NEP) cooled 6 melts of about 100 atoms (starting temperature 1200 K) at 0.7 K/ps, under 0.3 GPa, and another, PET-MAD, annealed them. VASP, in r²SCAN+rVV10 without spin, then relaxed each glass's atoms and volume at 0 K. The melts were cooled under a load, which was chosen to bring six trial glasses near their measured densities. So fast a quench leaves more disorder than a real glass has, and the composition may really crystallise or unmix.", "cell": "Number 4 of 6. One cell's values scatter about the glass's.", "atoms_in_the_cell": {"Ge": 23, "S": 39, "Sb": 38}, "structure": {"method": "A learned potential's quench, last relaxed in r²SCAN+rVV10 by our DFT code.", "cubic_cell_side_angstrom": 13.877, "positions_angstrom": {"Ge": [[10.18, 9.34, 4.25], [13.57, 9.68, 8.61], [2.4, 8.2, 1.59], [2.26, 1.59, 11.86], [10.93, 4.92, 13.22], [12.02, 10.62, 5.39], [4.14, 1.44, 0.85], [0.95, 3.51, 0.66], [9.72, 10.02, 10.09], [9.39, 7.74, 13.43], [12.93, 7.23, 1.01], [13.41, 4.73, 12.76], [6.08, 3.44, 2.6], [10.22, 6.34, 6.94], [6.23, 7.98, 0.99], [11.66, 11.47, 10.91], [11.73, 13.18, 3.29], [4.92, 6.35, 2.57], [8.47, 6.93, 9.77], [13.73, 10.41, 2.43], [0.13, 7.25, 8.11], [8.28, 4.43, 9.85], [0.59, 13.01, 9.28]], "S": [[8.82, 9.87, 12.28], [0.27, 10.06, 4.61], [6.99, 2.26, 4.46], [1.09, 13.22, 11.45], [13.57, 12.62, 2.14], [7.09, 6.91, 12.93], [10.57, 7.59, 10.46], [3.27, 3.44, 0.13], [12.22, 13.24, 9.41], [8.43, 7.55, 7.61], [11.32, 7.5, 5.41], [11.42, 5.67, 1.55], [10.84, 2.56, 13.37], [0.75, 1.3, 13.85], [13.39, 9.98, 10.83], [1.51, 10.13, 0.95], [6.5, 6.42, 4.33], [5.07, 6.92, 9.62], [13.66, 7.01, 12.8], [5.7, 10.08, 0.29], [6.31, 1.74, 0.9], [3.39, 7.28, 13.75], [1.52, 6.78, 9.88], [8.04, 4.49, 1.67], [11.94, 12.89, 5.46], [11.94, 12.12, 13.08], [0.82, 6.77, 2.34], [12.01, 9.21, 1.56], [3.78, 8.41, 3.3], [4.1, 3.43, 9.66], [1.26, 11.26, 8.05], [3.78, 13.46, 13.5], [3.34, 1.0, 2.86], [11.67, 10.24, 7.62], [8.43, 8.4, 1.7], [11.45, 1.5, 3.04], [1.72, 0.86, 8.51], [10.0, 12.0, 2.51], [8.67, 10.49, 5.66]], "Sb": [[6.04, 12.88, 12.65], [1.06, 1.16, 6.09], [4.67, 11.8, 10.34], [9.69, 12.71, 0.11], [6.97, 3.86, 7.6], [6.28, 1.08, 8.12], [10.7, 2.05, 7.21], [0.8, 6.69, 5.4], [0.35, 3.35, 10.63], [6.49, 1.35, 11.0], [4.9, 6.31, 7.0], [8.72, 6.2, 3.24], [12.95, 1.03, 11.92], [3.89, 9.56, 12.44], [6.75, 9.92, 4.26], [8.67, 13.35, 8.08], [5.11, 10.63, 6.54], [9.17, 0.38, 10.81], [7.0, 11.01, 8.82], [12.69, 4.7, 4.54], [6.48, 12.3, 2.59], [3.59, 12.38, 2.92], [2.68, 4.57, 7.89], [0.78, 3.01, 3.35], [7.02, 3.92, 12.13], [9.25, 4.09, 5.83], [3.6, 2.61, 6.04], [6.77, 8.69, 11.12], [6.77, 13.78, 5.03], [3.1, 8.55, 6.68], [11.84, 5.92, 9.05], [3.13, 8.64, 9.65], [10.49, 2.9, 9.95], [2.87, 4.76, 4.31], [4.4, 5.07, 11.41], [9.64, 1.54, 1.34], [3.96, 13.11, 5.71], [13.27, 3.39, 7.04]]}}, "density": {"method": "The volume that VASP's r²SCAN+rVV10 gave after the learned potential's quench.", "known_error": "It was about 4% under the measured density in 32 chalcogenide glasses and films.", "g_per_cm3": 4.69}, "thermal_conductivity": {"method": "Calculated by the harmonic theory of Allen and Feldman, in r²SCAN+rVV10 without spin, by our plane-wave PAW DFT code. That relaxed the cell's atoms again at its volume, to 0.003 eV/Å, and found its force constants by perturbation theory, at 300 eV and Γ. They were interpolated to 4×4×4 wavevectors. The long-ranged forces of the Born charges are left out in this cell, and the levels there are smeared by 0.05 eV. A mode's diffusivity sums its couplings to the others by the heat flux, and we gave that sum's delta function a Gaussian's standard deviation of 0.47 meV, which is four spacings of the lower half of the modes. The modes have Bose–Einstein statistics, and the structure is frozen at every temperature. Anharmonicity, the long free paths of sound waves, any electrons' heat and a film's interfaces are left out.", "known_error": "It usually reads low, and it failed its check on changes. For about 35 chalcogenide glasses and films at room temperature, it gave a median of about 0.75 of the measured value, and 0.6 to 1.15 for eight in ten. Most bulk selenides read about 0.7, as did Ge₂Sb₂Te₅, the best-measured film, while one laboratory's films and two Te-rich glasses mostly read high. It followed the changes among bulk Ge–Ga–Se glasses, but among like tellurides it did worse than assuming none. Other temperatures are unchecked, and many such glasses soften or crystallise below 600 K.", "at_300_k_w_per_m_k": 0.175, "along_x_y_and_z_at_300_k_w_per_m_k": [0.158, 0.187, 0.181], "by_temperature_w_per_m_k": {"100 K": 0.156, "150 K": 0.167, "200 K": 0.172, "250 K": 0.174, "300 K": 0.175, "400 K": 0.177, "500 K": 0.177, "600 K": 0.178}, "notes_on_the_results": {"cautions": ["Its response to a field was very uneven, or off by over 10% by the program's estimate, so it was run again without the field."]}}, "run_times": ["r²SCAN+rVV10 relaxation, perturbation theory with a field and Allen–Feldman sums in our DFT code (100 atoms): 755 s on 16 vCPUs (AMD EPYC).", "r²SCAN+rVV10 relaxation, perturbation theory and Allen–Feldman sums in our DFT code (100 atoms): 689 s on 16 vCPUs (AMD EPYC)."]}